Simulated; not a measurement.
{"formula": "ZnS", "space_group": "P3m1", "property": "doping limits", "method": {"name": "r²SCAN supercells of the charged native defects, at one k-point, corrected for their size, and set against HSE06's band edges", "program": "VASP 6.6.1, with our DFT code for the band edges and the permittivity, and pydefect 0.10.1 for the correction", "known_error": "Where two crystals' limits differed by 0.75 eV or more, the one with the lower value had reached the higher measured carrier density in 26 of 26 p-type pairs, mostly against three oxides, and 36 of 47 n-type ones, and in wide gaps the limits can be too hopeful by 0.7 eV or more."}, "notes": ["A limit is the Fermi level at which the first of these native defects costs nothing, and says nothing of whether a dopant dissolves or is shallow.", "The remaining notes are on the crystal's structure and ground state.", "The gap in r²SCAN is typically 20 to 30% too narrow, by our tests."], "caution": "Some of these results are doubtful; see the notes after them.", "structure": {"cell": {"a": 3.81, "c": 24.91}, "sites": [["Zn", "1a", 0, 0, 0], ["Zn", "1a", 0, 0, 0.2504], ["Zn", "1a", 0, 0, 0.6253], ["Zn", "1b", "1/3", "2/3", 0.1251], ["Zn", "1b", "1/3", "2/3", 0.3755], ["Zn", "1b", "1/3", "2/3", 0.7502], ["Zn", "1c", "2/3", "1/3", 0.5004], ["Zn", "1c", "2/3", "1/3", 0.8751], ["S", "1a", 0, 0, 0.0937], ["S", "1a", 0, 0, 0.3442], ["S", "1a", 0, 0, 0.719], ["S", "1b", "1/3", "2/3", 0.2189], ["S", "1b", "1/3", "2/3", 0.4691], ["S", "1b", "1/3", "2/3", 0.8439], ["S", "1c", "2/3", "1/3", 0.594], ["S", "1c", "2/3", "1/3", 0.9688]], "relaxed_in": "r²SCAN", "starting_structure": "a calculated one from the Materials Project"}, "values": {"host_band_gap_eV": 3.38, "p_type_limit_above_valence_band_eV": -0.34, "n_type_limit_below_conduction_band_eV": 0.16, "growth_for_these_limits": "the best for each doping"}, "ground_state": {"method": "r²SCAN", "program": "our DFT code", "energy_above_hull_meV_per_atom": 0, "magnetic_order": "none"}, "notes_on_the_results": {"notes": ["The limits are from vacancies of Zn and S; interstitial Zn and S; the antisites S on Zn and Zn on S. Of the sites of Zn and S, only three each were calculated. Net charges are in brackets, with any spin. With its electrons paired, each is taken at its usual charges, or, if it has none, at growing charges of both signs, up to one that is too great for it, and beyond 4 only as far as its ions' full charges lead. Unpaired electrons are tried where one of those states has a level for them. A listed state needn't be the defect's stable one anywhere in the gap, and at a high charge may include carriers that the host traps beside it. The supercell has 112 atoms, and its images lie 10.1 Å apart. There, at one mean-value k-point, away from Γ, VASP relaxed 57 defect structures with PBEsol, and then, with r²SCAN, each defect's best at each charge that it held. A relaxation stops, often at its first step in the second functional, once it is predicted to gain under 4 meV more in the first or 8 meV in the second, and that gain is counted. One that runs out of steps may have up to 50 meV left. The size correction (after Kumagai and Oba) uses a static permittivity of 8.5 to 8.6 by axis.", "Aligned by the mean electrostatic potential, HSE06's valence-band top lies 0.46 eV below r²SCAN's, and its conduction-band bottom 0.20 eV above r²SCAN's, whose gap is 2.72 eV with the supercell's settings. The chemical potentials are bounded by the crystal's competing phases, calculated in our DFT code with r²SCAN at 0 K. Any lower form of its own formula is ignored.", "p-type limit: −0.34 eV, counted from the valence-band top into the gap, and so inside the band. Only with the Fermi level there would interstitial Zn (2+) cost nothing. In a gap this wide, the error in that edge leaves it open whether p-type doping is hindered. This is in the growth that favours p-type doping most, with chemical potentials, counted from the elements at 0 K, of −1.96 eV for Zn and 0.00 eV for S, in equilibrium with elemental S.", "In that growth, with the Fermi level at the valence-band top, the formation energies, in the order in which the donors would pin it, are 0.69 eV for interstitial Zn (2+), 0.74 eV for the S vacancy (2+), 1.37 eV for S on Zn (2+), 1.61 eV for S on Zn (+, spin 1/2), 3.33 eV for Zn on S (2+), 2.80 eV for the S vacancy (+, spin 1/2), 3.36 eV for interstitial Zn (+, spin 1/2) and 5.08 eV for Zn on S (+, spin 1/2). Interstitial Zn (2+) has 4 S at 2.32 Å.", "n-type limit: 0.16 eV, counted from the conduction-band bottom into the gap. With the Fermi level there, the Zn vacancy (2−) costs nothing. The mean of this limit and that from DD-RSH-CAM's edge is too near zero to tell whether n-type doping is hindered. This is in the growth that favours n-type doping most, with chemical potentials, counted from the elements at 0 K, of 0.00 eV for Zn and −1.96 eV for S, in equilibrium with elemental Zn.", "In that growth, with the Fermi level at the conduction-band bottom, the formation energies, in the order in which the acceptors would pin it, are −0.33 eV for the Zn vacancy (2−), 1.19 eV for the S vacancy (2−), 2.52 eV for Zn on S (2−), 1.62 eV for the S vacancy (−, spin 1/2), 3.57 eV for interstitial S (2−), 1.85 eV for the Zn vacancy (−, spin 1/2), 2.50 eV for Zn on S (−, spin 1/2) and 4.34 eV for interstitial S (−, spin 1/2). Where a defect costs more at a greater charge, by these energies it never takes that charge with the Fermi level in the gap. Around the Zn vacancy (2−), its 4 nearest S (at first 2.34 Å away) move about 0.05 Å inwards.", "HSE06 often falls short in a gap this wide. DD-RSH-CAM, a hybrid whose exact exchange follows the crystal's screening in r²SCAN, puts the band edges 4.1 eV apart, by our DFT code and without spin–orbit coupling. With its edges in place of HSE06's, the same defects would give a p-type limit of 0.11 eV and an n-type limit of 0.42 eV. In our tests on four oxides and nitrides, published n-type limits lay within about 0.2 eV of DD-RSH-CAM's, and three p-type ones between the two hybrids'.", "S on Zn (4+), S on Zn (3+), Zn on S (4+) and Zn on S (3+) are left out, since each doesn't hold that charge here, and takes electrons from the valence band or from distant atoms. Zn on S (4−) and Zn on S (3−) are left out, since each doesn't hold that charge here, and gives electrons to the conduction band or to distant atoms. Whether a defect holds a charge was tested only in PBEsol or r²SCAN, so a state that is left out might be held with the Fermi level between r²SCAN's band edge and HSE06's. Both limits lie beyond r²SCAN's own band edges, so such a state could pin the Fermi level sooner.", "Another form of this crystal is 1 meV per atom lower, so this one may be unstable to a distortion that this supercell can't hold."]}, "run_times": {"this_property": ["Our DFT code, r²SCAN single point (16 atoms, 36 k-points): 10 s on 4 vCPUs (AMD EPYC).", "Our DFT code, HSE06 single point (16 atoms, 36 k-points): 42 s on 16 vCPUs (AMD EPYC).", "Our DFT code, r²SCAN single point with band energies (16 atoms, 144 k-points, bands at 4 k-points): 22 s on 4 vCPUs (AMD EPYC).", "Our DFT code, r²SCAN DFPT Γ-point phonons, permittivity and Born charges with their ground state (16 atoms, 98 k-points, further k-points of its own for the field's response): 89 s on 16 vCPUs (AMD EPYC).", "pydefect, finite-size charge corrections, 73 runs: 2 to 4 s each on 4 vCPUs, summing to 3.0 min.", "Our DFT code, r²SCAN DFPT permittivity and Born charges with their ground state (16 atoms, 98 k-points, further k-points of its own for the field's response): 42 s on 16 vCPUs (AMD EPYC).", "Our DFT code, RPA@r²SCAN dielectric matrix at one q-point with its ground state (16 atoms, 4 k-points, 1,306 empty bands, 150 eV screening cutoff): 41 s on 16 vCPUs (AMD EPYC).", "Our DFT code, DD-RSH-CAM single point (16 atoms, 36 k-points): 49 s on 16 vCPUs (AMD EPYC).", "Its runs, timed or not, include those on the perfect crystal, and any on an element, but not those behind its hull of competing phases."]}}